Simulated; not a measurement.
{"formula": "Zr3NiPdAuAl3", "space_group": "P-6", "property": "electric field gradients and quadrupole couplings", "method": {"name": "r²SCAN", "program": "our DFT code", "known_error": "These runs use's own PAW data, which differ from the ground state's."}, "notes": ["The gradients are for atoms at rest. Vzz is the tensor's principal value of largest size. A coupling is the size of eQVzz/h, for the isotope's tabulated quadrupole moment Q (Stone, IAEA, INDC(NDS)-0833, 2021).", "Spin–orbit coupling is left out, which can move the gradients at and beside Au. In our tests it moved some heavy elements' by next to nothing, and Bi's in Bi₂Se₃ by over half."], "caution": "Some of these results are doubtful; see the notes after them.", "values": {"sites": {"Zr": {"Vzz_1e21_V_per_m2": -5.43, "asymmetry": 0.97, "isotope": "91Zr", "quadrupole_coupling_size_MHz": 23.1, "highest_NQR_line_MHz": 6.14}, "Ni": {"Vzz_1e21_V_per_m2": -2.77, "asymmetry": 0.0, "isotope": "61Ni", "quadrupole_coupling_size_MHz": 10.8, "highest_NQR_line_MHz": 5.42}, "Pd": {"Vzz_1e21_V_per_m2": 3.05, "asymmetry": 0.0, "isotope": "105Pd", "quadrupole_coupling_size_MHz": 48.7, "highest_NQR_line_MHz": 14.6}, "Au": {"Vzz_1e21_V_per_m2": -9.62, "asymmetry": 0.0, "Vzz_axis": "along c", "isotope": "197Au", "quadrupole_coupling_size_MHz": 127, "highest_NQR_line_MHz": 63.6}, "Al": {"Vzz_1e21_V_per_m2": 0.99, "asymmetry": 0.24, "isotope": "27Al", "quadrupole_coupling_size_MHz": 3.52, "highest_NQR_line_MHz": 1.04}}}, "structure": {"cell": {"a": 6.764, "c": 3.947}, "sites": [["Zr", "3j", 0.0062, 0.4039, 0], ["Ni", "1a", 0, 0, 0], ["Pd", "1d", "1/3", "2/3", 0.5], ["Au", "1f", "2/3", "1/3", 0.5], ["Al", "3k", 0.2359, 0.2379, 0.5]], "relaxed_in": "r²SCAN", "starting_structure": "a calculated one from the Open Quantum Materials Database"}, "ground_state": {"method": "r²SCAN", "program": "our DFT code", "energy_above_hull_meV_per_atom": 16, "magnetic_order": "none"}, "notes_on_the_results": {"notes": ["By Löwdin's projections in our DFT code, Au's d orbitals hold 9.45 electrons, and dxy + dx²−y² − (dxz + dyz)/2 − dz² is 0.00, with z along the axis of Vzz. These counts move charge from anions to cations, so they compare only between sites with like neighbours, and to about 0.03 electron. A positive imbalance makes Vzz more positive, but uneven p orbitals, which aren't counted, often outweigh it.", "The gradient at Pd is what is left of large parts that cancel. In our repeats of gradients over 0.3 × 10²¹ V/m² that passed our other checks, our DFT code's and VASP's sizes differed by over a quarter at 3 of 36 sites of Pd.", "The gradient at Au is less sure than the known error says. Those of linear gold(I) were 11 to 38% too small, and those of square-planar gold(III) up to 1.9 mm/s off, most of all where the measured one is near zero.", "The gradient at Ni is less sure than the known error says. In our repeats of gradients over 0.3 × 10²¹ V/m² that passed our other checks, our DFT code's and VASP's sizes differed by over a quarter at 17 of 48 sites of Ni, against 4% of the sites of most other elements.", "At Zr, Ni, Pd and Al, a coarser mesh of k-points may change the gradient by up to a quarter, or by 0.04 × 10²¹ V/m² where it is small.", "Where the asymmetry is near 1, Vzz's sign and axis say little."]}, "run_times": {"this_property": ["Our DFT code, r²SCAN single point with electric field gradients (9 atoms, 3,024 k-points): 4.0 min on 4 vCPUs (Intel Xeon).", "Our DFT code, r²SCAN single point with electric field gradients on a coarser k-mesh as a check (9 atoms, 1,600 k-points): 51 s on 4 vCPUs (Intel Xeon).", "Our DFT code, r²SCAN single point (9 atoms, 832 k-points): 32 s on 4 vCPUs (AMD EPYC).", "Together these used 21 vCPU-minutes."]}}